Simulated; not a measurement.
{"formula": "SrCO3", "space_group": "Pnma", "property": "the elastic constants, and the bulk, shear and Young's moduli", "method": {"name": "small strains, starting from the crystal as relaxed in r²SCAN+rVV10", "program": "our DFT code", "run_in": "r²SCAN+rVV10", "as_run": ["Our DFT code strained the relaxed crystal, in r²SCAN+rVV10."], "by_quantity": ["bulk modulus: r²SCAN+rVV10, Hill's mean"], "in_general": "The cell is strained slightly along each independent direction, its atoms are relaxed, and the elastic constants are read from the stresses, in the ground state's own method and magnetic order. The moduli are Hill's means for a dense polycrystal at 0 K. They say how a perfect crystal gives at first, and nothing of when it yields or breaks. Our DFT code, VASP or ABINIT gives the forces and stresses, and our own scripts fit the constants to them. Outside our DFT code they also relax the atoms, and they correct VASP's stress for its cutoff."}, "notes": ["Our DFT code strained the relaxed crystal, in r²SCAN+rVV10."], "structure": {"cell": {"a": 5.915, "b": 5.099, "c": 8.399}, "sites": [["Sr", "4c", 0.2431, 0.25, 0.0836], ["C", "4c", 0.0894, 0.25, 0.7413], ["O", "4c", 0.0995, 0.25, 0.5884], ["O", "8d", 0.0897, 0.0315, 0.8184]], "relaxed_in": "r²SCAN+rVV10", "starting_structure": "a measured one from the Crystallography Open Database"}, "values": {"bulk_modulus_in_GPa": 69, "shear_modulus_in_GPa": 34, "Young's_modulus_in_GPa": 88}, "notes_on_the_results": {"notes": ["Elastic constants in GPa (atoms relaxed under strains of about 1%, x along a and y in the plane of a and b): C₁₁ = 79.2, C₁₂ = 36.9, C₁₃ = 49.0, C₂₂ = 165, C₂₃ = 61.6, C₃₃ = 114, C₄₄ = 41.1, C₅₅ = 37.9, C₆₆ = 29.8.", "A polycrystal, by Hill's mean: bulk modulus 68.9 GPa, shear modulus 34.4 GPa, Young's modulus 88.4 GPa, Poisson's ratio 0.29."]}, "run_times": {"this_calculation": ["Our DFT code, r²SCAN+rVV10 relaxation in a fixed cell for the elastic constants, 7 runs (20 atoms, 72 k-points): from 8 s (2 steps) to 60 s (8 steps) on 16 vCPUs, summing to 3.7 min."]}}